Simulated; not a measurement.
{"formula": "EuReN3", "space_group": "C2/c", "property": "relaxed structure and formation energy", "method": {"name": "r²SCAN", "program": "dft", "known_error": "On compounds other than oxides and halides in our tests, it missed measured formation enthalpies by 0.06 eV per atom and volumes by 1.6% on average. Its competing phases and elements may have used any of our builds. Put on one zero, their energies agreed within 0.13 meV per atom in nine of ten, but about one magnetic run in fifty ended in another state."}, "notes": ["A learned potential took the relaxation's first steps, and DFT finished it. No distortion of lower symmetry was looked for, except any that an order of spins or orbitals brings, so the crystal may be unstable against one.", "The values with spin–orbit coupling rest on a further run, with no atom moved and the spins started along c. All the others leave it out.", "The hull is built from a list of measured and predicted phases of these elements, in the same method. Most of those were relaxed by a learned potential and then loosely by DFT, which in a few left the potential's cell as it was.", "In our tests the cohesive energies of 22 transition metals missed by 0.4 eV per atom on average, and a compound carries its elements' errors in proportion.", "A label such as Eu1 counts that element's sites, in the structure's order.", "The formation energy is relative to distorted bcc Eu (antiferromagnetic in r²SCAN), hcp Re and N₂ molecules.", "r²SCAN can make the volume of a compound of divalent Eu 5% too small.", "Its gap is called direct or indirect in the zone of the magnetic cell, which is twice as large as the crystal's primitive cell and folds its bands. r²SCAN puts europium's filled 4f states too high, so the real gap may be much wider than r²SCAN's.", "Its band edges weren't searched for again with spin–orbit coupling, so its gap with that may be too wide. Its two gaps alone don't show whether spin–orbit coupling has inverted the bands.", "r²SCAN can choose the wrong magnetic order, or give one to a crystal that really has none."], "values": {"formation_energy_eV_per_atom": -0.745, "energy_above_hull_meV_per_atom": 0, "cohesive_energy_eV_per_atom": 5.56, "band_gap_eV": 0.14, "gap_is_direct": true, "least_direct_gap_eV": 0.14, "density_g_per_cm3": 7.97, "volume_Å3_per_atom": 15.84, "magnetic_order": "antiferromagnetic", "kind_of_order_is_decided_in_this_method": true, "net_moment_μB_per_formula_unit": 0.0, "formation_energy_with_spin_orbit_eV_per_atom": -0.735, "band_gap_with_spin_orbit_eV": 0.08, "dimensions_of_bonding": 3, "is_polar": false, "nearest_neighbours_Å": {"Re–N": 1.75, "Eu–N": 2.39}, "neighbours": {"Eu1": "6 N (2 at 2.39, 2 at 2.47 and 2 at 2.54 Å), 4 Eu (2 at 3.58 and 2 at 3.83 Å) and 4 Re (2 at 3.62 and 2 at 3.66 Å) [EuN₆ octahedron, angles 76 to 99°]", "Eu2": "8 N (6 at 2.55 to 2.72 and 2 at 3.10 Å), 4 Re (2 at 3.35 and 2 at 3.53 Å) and 2 Eu at 3.83 Å", "Re": "4 N at 1.75 to 1.90 Å and 4 Eu at 3.35 to 3.66 Å [ReN₄ tetrahedron, angles 103 to 112°]", "N1": "1 Re at 1.77 Å and 3 Eu (1 at 2.47, 1 at 2.54 and 1 at 2.58 Å)", "N2": "1 Re at 1.75 Å and 2 Eu at 2.39 and 2.55 Å", "N3": "2 Re at 1.89 and 1.90 Å (140° apart) and 2 Eu at 2.72 and 3.10 Å"}, "shortest_distances_of_other_pairs_Å": {"Re–Re": 3.56}, "lowest_mixture_of_other_formulas": [{"formula": "EuReN2", "space_group": "P4/mmm", "share_of_atoms": 0.8, "formation_energy_eV_per_atom": -0.887, "structure_is_by_analogy": true}, {"formula": "N2", "space_group": "Pa-3", "share_of_atoms": 0.2, "formation_energy_eV_per_atom": -0.016, "structure_is_from": "the Materials Project"}], "energy_above_that_mixture_meV_per_atom": -32}, "structure": {"cell": {"a": 10.822, "b": 9.964, "c": 6.183, "beta": 108.1}, "sites": [["Eu", "4e", 0, 0.0906, 0.25], ["Eu", "4e", 0, 0.6828, 0.25], ["Re", "8f", 0.2093, 0.411, 0.2495], ["N", "8f", 0.1195, 0.111, 0.6596], ["N", "8f", 0.1343, 0.2572, 0.1561], ["N", "8f", 0.1507, 0.4806, 0.4872]], "relaxed_in": "r²SCAN", "before_relaxation": {"source": "a guess, made by putting other elements into another crystal's structure, and relaxing or resizing it with learned potentials", "space_group": "C2/c", "cell": {"a": 10.829, "b": 10.008, "c": 6.249, "beta": 109.34}, "sites": [["Eu", "4e", 0, 0.0906, 0.25], ["Eu", "4e", 0, 0.6893, 0.25], ["Re", "8f", 0.2085, 0.4119, 0.2444], ["N", "8f", 0.1177, 0.1089, 0.6587], ["N", "8f", 0.1334, 0.2561, 0.1552], ["N", "8f", 0.1508, 0.484, 0.4778]]}}, "notes_on_the_results": {"notes": ["Through its 6 N, Eu1 shares edges with 5 Eu, and corners with 6 Re. Through its 8 N, Eu2 shares edges with 5 Eu and 4 Re, and corners with 4 Re. Through its 4 N, Re shares edges with 2 Eu, and corners with 5 Eu and 2 Re (Re–N–Re 140°).", "Learned potentials relaxed some other structures of this formula and put them higher, and DFT didn't calculate them. The nearest are in space groups Pnma and R-3c, and are estimated to lie about 60 and 65 meV per atom higher.", "The relaxed crystal is itself among the listed phases, one built by analogy with a form of SrReN₃."]}, "run_times": {"relaxation_and_ground_state": ["The learned potential PET-OMat, first guess at the structure, which DFT may not use (20 atoms): 13 s on 4 vCPUs (AMD EPYC).", "r²SCAN single point (20 atoms, 36 k-points, spin-polarised): 63 s on 4 vCPUs (Intel Xeon).", "r²SCAN single point, 29 runs (spin-polarised): from 17 s (20 atoms, 144 k-points, light settings) to 2.8 min (40 atoms, 80 k-points, light settings) on 16 vCPUs, summing to 33 min.", "r²SCAN relaxation, 2 runs (20 atoms, spin-polarised): 1.7 min (288 k-points, 5 steps) and 3.2 min (120 k-points, 7 steps) on 16 vCPUs (Intel Xeon).", "r²SCAN single point with band energies, 4 runs (40 atoms, spin-polarised): from 45 s (24 k-points, bands at 15 k-points) to 3.7 min (144 k-points, bands at 102 k-points) on 16 vCPUs, summing to 9.1 min.", "r²SCAN+SOC single point with band energies (40 atoms, 24 k-points, bands at 15 k-points): 4.2 min on 16 vCPUs (Intel Xeon).", "Together these used 14 vCPU-hours."]}}